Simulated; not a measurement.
{"formula": "Ta4W", "space_group": "I4/m", "property": "orbital make-up of the electronic states", "method": {"name": "r²SCAN, with Löwdin's projections of the states", "program": "our DFT code", "known_error": "In our tests on 61 crystals, our DFT code and VASP agreed within 0.05 eV on a centre and 1 point on a share nine times in ten, but another choice of orbitals often changes a share by 10 to 60% of itself, and typically moves a centre by 0.1 eV, or by 0.3 for an early metal's d and 0.7 for a metal's p."}, "notes": ["Our DFT code projects the states on free atoms' orbitals, made orthogonal by Löwdin's method, and our own script averages over energy, so counts and shares are approximate.", "A shell's centre is the mean energy of the middle 80% of its filled states, over all its element's atoms, and its marks are the means around their 10% and 90% points. Its count includes its share of the bonds, so a formally empty shell has one too.", "Energies are from the Fermi level, and states are counted down to −17 eV. A shell may have gaps between its marks, so its centre is a mean and needn't be a level. Weight in a distant band can pull a mark far out, and the centre too.", "Densities of states are of both spins, and are converged to about 5%, except beside narrow peaks and in dips. Those at the Fermi level are averaged over about 0.1 eV, so beside a steep edge they take in its tail.", "The rest of the states lies in shells that aren't named, such as most elements' outer s, or in no orbital, as between the atoms. Most metals' empty p shells aren't projected on, so their neighbours' counts and shares take in part of that weight.", "These states are calculated without spin–orbit coupling, which would split Ta 5d and W 5d."], "structure": {"cell": {"a": 7.349, "c": 3.255}, "sites": [["Ta", "8h", 0.2077, 0.406, 0], ["W", "2a", 0, 0, 0]], "relaxed_in": "r²SCAN", "starting_structure": "a calculated one from the Alexandria database"}, "values": {"filled_shells": {"Ta 5d": {"electrons_per_atom": 4.0, "centre_eV": -1.9, "lower_mark_eV": -4.0, "upper_mark_eV": -0.4}, "W 5d": {"electrons_per_atom": 5.1, "centre_eV": -2.03, "lower_mark_eV": -4.0, "upper_mark_eV": -0.6}}, "states_at_the_fermi_level_per_eV_per_atom": 1.01, "mean_states_per_eV_per_atom_in_ranges_from_the_fermi_level": {"−1.5 to 0 eV": 1.31, "−0.3 to 0 eV": 1.09, "0 to 0.3 eV": 0.9, "0 to 1.5 eV": 0.5}, "shares_at_the_fermi_level_percent": {"Ta 5d": 74, "W 5d": 10, "the rest": 15}, "states_at_the_fermi_level_per_eV_per_atom_of_its_element": {"Ta 5d": 0.93, "W 5d": 0.52}}, "ground_state": {"method": "r²SCAN", "program": "our DFT code", "energy_above_hull_meV_per_atom": 1, "magnetic_order": "none"}, "notes_on_the_results": {"notes": ["Within 1.5 eV of the Fermi level the density of states, per eV and atom and averaged over about 0.1 eV, is highest (1.48) at −0.60 eV. It stays above half of that from −2.08 to +0.38 eV. Within 1.5 eV of the Fermi level it is lowest (0.29) at +1.30 eV."]}, "run_times": {"this_property": ["Our DFT code, r²SCAN single point with density of states (5 atoms, 12×12×12 k-mesh, 22×22×22 k-mesh for the density of states): 25 s on 16 vCPUs (AMD EPYC)."]}}